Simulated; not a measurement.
{"formula": "Ti4CrGa3", "space_group": "I4/mmm", "property": "electric field gradients and quadrupole couplings", "method": {"name": "r²SCAN", "program": "dft", "known_error": "In our tests on 74 crystals, 83 quadrupole couplings of various elements lay typically 10% from the measured ones, and within 25% four times in five, though small ones can be far off."}, "notes": ["The gradients are for atoms at rest. Vzz is the tensor's principal value of largest size. A coupling is the size of eQVzz/h, for the isotope's tabulated quadrupole moment Q (Stone, IAEA, INDC(NDS)-0833, 2021). A site's number counts its element's sites in the structure's order.", "The remaining notes are on the crystal's structure and ground state.", "r²SCAN puts the magnetic metals Cr, Fe and Co too low in energy beside many of their compounds, so one that has been made can seem unstable, most of all where that element is among its competing phases."], "caution": "Some of these results are doubtful; see the notes after them.", "values": {"sites": {"Ti": {"Vzz_1e21_V_per_m2": -2.96, "asymmetry": 0.55, "isotope": "49Ti", "quadrupole_coupling_size_MHz": 17.7, "highest_NQR_line_MHz": 3.67}, "Cr": {"Vzz_1e21_V_per_m2": 0.84, "asymmetry": 0.0, "isotope": "53Cr", "quadrupole_coupling_size_MHz": 3.04, "highest_NQR_line_MHz": 1.52}, "Ga1": {"Vzz_1e21_V_per_m2": 2.33, "asymmetry": 0.0, "Vzz_axis": "along c", "isotope": "69Ga", "quadrupole_coupling_size_MHz": 9.65, "highest_NQR_line_MHz": 4.83}, "Ga2": {"Vzz_1e21_V_per_m2": -2.94, "asymmetry": 0.0, "Vzz_axis": "along c", "isotope": "69Ga", "quadrupole_coupling_size_MHz": 12.2, "highest_NQR_line_MHz": 6.08}}}, "structure": {"cell": {"a": 4.344, "c": 12.722}, "sites": [["Ti", "8g", 0, 0.5, 0.1204], ["Cr", "2a", 0, 0, 0], ["Ga", "2b", 0, 0, 0.5], ["Ga", "4e", 0, 0, 0.2428]], "relaxed_in": "r²SCAN", "starting_structure": "a calculated one from the Alexandria database"}, "ground_state": {"method": "r²SCAN", "program": "dft", "energy_above_hull_meV_per_atom": 86, "magnetic_order": "none"}, "notes_on_the_results": {"notes": ["By Löwdin's projections, Ga1's p orbital along the axis of Vzz holds 0.84 electrons, and the two across it 0.95 each on average; Ga2's p orbital along the axis of Vzz holds 0.93 electrons, and the two across it 0.83 each on average. These counts move charge from anions to cations, so they compare only between sites with like neighbours, and to about 0.03 electron. In our tests an imbalance of under 0.2 electron followed the gradient poorly.", "At Ti and Cr, a coarser mesh of k-points may change the gradient by up to a quarter, or by 0.04 × 10²¹ V/m² where it is small."]}, "run_times": {"this_property": ["r²SCAN single point with electric field gradients (8 atoms, 4,000 k-points): 16 s on 16 vCPUs (AMD EPYC).", "r²SCAN single point with electric field gradients (8 atoms, 1,728 k-points): 25 s on 4 vCPUs (AMD EPYC).", "r²SCAN single point (8 atoms, 800 k-points): 21 s on 4 vCPUs (AMD EPYC).", "Together these used 7.3 vCPU-minutes."]}}